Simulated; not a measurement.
{"formula": "MgAg8", "space_group": "I4/mmm", "property": "optical response and colour of a metal", "method": {"name": "r²SCAN", "program": "dft", "known_error": "In our tests on 21 metals, its reflectance near 633 nm missed the measured one by 4 percentage points in the median, but by 19 to 28 in copper, TiN and AuAl₂, and in an earlier test by 38 in VN."}, "notes": ["The spectrum is that of independent particles, without local fields or spin–orbit coupling. The free electrons' damping isn't calculated, but taken as 0.1 eV. The transitions between bands are smeared by 0.1 eV, and their lifetimes, which would smooth peaks and dips, are left out.", "A reflectance is a flat surface's at normal incidence, and the colour is that of its mirror reflection in daylight. They and ε are means over polarisations. The film is free-standing and has that mean ε, and the sunlight is AM1.5G. The sphere is far smaller than the wavelength, and a value for a range is a mean over photon energy.", "r²SCAN puts the filled d bands of Ag too high, so any transitions from them begin too low, in a true metal by some tenths of an eV.", "The lowest plasmon is taken as the first energy at which ε₁ rises through zero with an ε₂ under 2, or under 5 if that zero is sharp. The strongest peak of energy loss can lie far higher."], "structure": {"cell": {"a": 8.699, "c": 4.128}, "sites": [["Mg", "2a", 0, 0, 0], ["Ag", "8h", 0.3335, 0.3335, 0], ["Ag", "8i", 0.333, 0, 0]], "relaxed_in": "r²SCAN", "starting_structure": "a calculated one from the Alexandria database"}, "values": {"unscreened_plasma_energy_of_free_electrons_eV": 8.22, "polarisation_of_plasmon_and_onset": "none, as they are those of the mean ε", "lowest_plasmon_eV": 7.18, "interband_onset_eV": null, "reflectance_percent": {"450 nm": 90, "550 nm": 95, "633 nm": 96, "650 nm": 96}, "permittivity_at_633_nm": {"ε1": -18, "ε2": 1.8}, "interband_ε2": {"0.5 eV": 44, "0.75 eV": 11, "1 eV": 5.2, "1.25 eV": 2.9, "1.5 eV": 1.8, "2 eV": 0.87, "3 eV": 1.3, "5 eV": 3.9}, "plasmonic_quality_−ε1/ε2_at_633_nm": 10, "colour_CIELAB": {"L*": 98, "a*": -2, "b*": 5, "C*": 5}, "sunlight_absorbed_by_an_opaque_piece_percent": 8, "daylight_through_a_10_nm_film_percent": 56, "width_of_hyperbolic_range_eV": 0.0, "absorption_of_a_small_sphere_in_water_um2_per_um3": {"400 to 700 nm": 49, "700 to 1350 nm": 0.51}, "mean_interband_ε2_from_800_to_2500_nm": 8.8}, "ground_state": {"method": "r²SCAN", "program": "dft", "energy_above_hull_meV_per_atom": 4, "magnetic_order": "none"}, "notes_on_the_results": {"notes": ["With the transitions between bands, the lowest plasmon lies at 7.18 eV, where the mean ε₁ rises through zero and ε₂, with the free electrons' part, is 1.7. By axis, the lowest plasmons are: 7.18 eV across c and 7.17 eV along c.", "Up to 8 eV, the mean ε₂ of the transitions between bands has a local peak of 4.7 at 4.0 eV. It is already over 1 at 0.3 eV, the lowest energy that is looked at, so no onset is given. But it falls under 1 higher up. Counting only energies below 5 eV, it stays there longest from 1.90 eV, and that stretch ends at 2.96 eV. A clear window, in which it stays under 1 just above the plasmon, is looked for only where the plasmon lies under 5 eV.", "Between 0.5 and 5 eV, a small sphere of it in water absorbs with its most prominent peak at 2.89 eV, where its cross-section for each volume is 337 μm² per μm³ and ε is −3.7 + 0.85i. The sphere's plasmon needs ε₁ near −3.5 and a small ε₂."]}, "run_times": {"this_property": ["r²SCAN single point with independent-particle optics (9 atoms, 375 k-points, 131 bands, k·p interpolation between the k-points): 91 s on 4 vCPUs (AMD EPYC)."]}}